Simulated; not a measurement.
{"material": "amorphous Al₀.₇Si₀.₃O₁.₆₅ on Si", "family": "amorphous insulators on silicon, germanium and other cubic channels", "design": {"channel": "Si", "host": "Al", "guest": "Si", "share": 0.3, "nitrogen": 0}, "what": "one periodic stack of amorphous Al₀.₇Si₀.₃O₁.₆₅ and Si(001), with two interfaces", "formula": "Al36O100Si103", "method": "A stack is periodic, with two abrupt interfaces on Si(001), and has no native oxide, interlayer, hydrogen or fixed charge. The insulator has just enough extra anions to take the electrons of the faces' cut bonds. The insulator was melted and quenched between the faces by the learned potential PET-MAD, with every mass set to 25 u, under restraints that keep the channel whole, its back bonds free of anions, the anions apart and the film unpolarised. Then r²SCAN relaxed it for up to about eight steps at one k-point, with the channel's inner planes held, and lined up the two sides by the potentials at their atoms. The insulator's edges are medians over 6 cells of the glass alone, which PET-MAD quenched and r²SCAN relaxed. They are from PBE0 with 1/ε∞ of exact exchange, in one snapshot of PET-MAD's zero-point and 300 K vibrations. The channel's edges are HSE06's at r²SCAN's lattice, with the valence edge raised as spin–orbit coupling raises r²SCAN's. The code is our DFT code, but for the channel's lattice and spin–orbit shift and the glass's ε∞, which are VASP's.", "check_against_measurements": {"summary": "This method failed its check, against internal photoemission from one group on 12 channels and photoemission from seven groups on silicon. Between channels, a change in the insulator's conduction edge over the channel's valence edge was 0.68 eV off (root mean square), where 0.5 was allowed and predicting no change gives 0.70. A change of insulator was 0.69 eV off for electrons, against 0.64, and 0.87 for holes, against 0.92. Without silica, both were about twice as far off as predicting no change. Against internal photoemission, the conduction edges of insulators other than silica lay 0.5 eV too low on silicon, on average, and 0.5 eV too high on germanium. Barriers for holes were 0.7 eV too high on average, and Al₂O₃'s and HfO₂'s on silicon 0.9 to 2.3 eV too high. Nine of the alloy channels weren't compared, SiGe among them. The channel's gap, which the barrier for electrons subtracts, is unchecked, as are the density, the permittivity and the bonds.", "properties": {}}, "caveats": ["The potential feels no long-range field, and it sets where the ions near the interface end up, and so the interface's dipole. Melting eight pairs again in r²SCAN moved their mean barriers by up to 0.7 eV, and the standard errors leave that out.", "A stack has a gap if r²SCAN gives it over 0.3 eV at its one k-point. The others are averaged in, and the mean is unsound if they are the majority.", "By our own rule, a cell is partly crystallised if its cations' strongest Bragg peak is over half a perfect crystal's. Glassy ones have 0.15 to 0.4 of it, and some lie between.", "The hybrid's gaps of these glasses can miss those of real films by about 2 eV either way. Silica's is 9.9 eV against a measured 8.9 (Afanas'ev and Stesmans, 2000)."], "why_null": "On silicon, melts by this potential put the conduction edges of Al₂O₃, AlN and ZrO₂ 0.9 to 1.7 eV below those from internal photoemission, so such melts' barriers are left null where the cations are mostly Al or mostly Zr.", "against_photoemission": "This very pair wasn't compared. In the check's Al₂O₃ on Si, the insulator's conduction edge over the channel's valence edge is 1.37 eV below the median of 4 series of measurements (whose values span 0.6 eV), and the barrier for holes is 1.87 eV above the median of 6 series of measurements (whose values span 1.0 eV). This design may miss by another amount.", "this_stack": {"electron_barrier_ev": null, "hole_barrier_ev": null, "r2scan_gap_at_one_k_point_ev": 0.709}, "mean_of_all_stacks": {"electron_barrier_ev": null, "hole_barrier_ev": null, "percent_with_a_gap": 100.0}, "partly_crystallised": false, "strongest_bragg_peak_of_the_cations": 0.172, "mean_atom_of_the_channel_faces": {"bonds_to_insulator_anions": 1.938, "bonds_to_insulator_cations": 0.0, "bonds_along_the_face": 0.0, "share_with_under_four_bonds": 0.062}, "largest_force_left_ev_angstrom": 0.061, "quench_ps": 13.8, "structure_from_learned_potential": {"lattice_angstrom": [[10.88, 0.0, 0.0], [0.0, 10.88, 0.0], [0.0, 0.0, 31.359]], "sites_fractional": [["Si", 0.9994, 0.0349, 0.4385], ["Si", 0.2174, 0.2262, 0.4272], ["Si", 0.9905, 0.4817, 0.4391], ["Si", 0.276, 0.7901, 0.4211], ["Si", 0.4718, 0.9915, 0.4338], ["Si", 0.7679, 0.2885, 0.4376], ["Si", 0.5237, 0.526, 0.4336], ["Si", 0.7307, 0.737, 0.4312], ["Si", 0.115, 0.3758, 0.3888], ["Si", 0.3682, 0.124, 0.3876], ["Si", 0.1054, 0.8845, 0.3932], ["Si", 0.3736, 0.6236, 0.3902], ["Si", 0.6263, 0.3817, 0.3905], ["Si", 0.8659, 0.137, 0.3923], ["Si", 0.621, 0.8833, 0.3916], ["Si", 0.8798, 0.624, 0.3936], ["Si", 0.9947, 0.2492, 0.3461], ["Si", 0.2449, 0.996, 0.3465], ["Si", 0.9987, 0.7478, 0.3483], ["Si", 0.2466, 0.499, 0.3475], ["Si", 0.5009, 0.2512, 0.3478], ["Si", 0.7488, 0.0039, 0.3483], ["Si", 0.5009, 0.7535, 0.3471], ["Si", 0.7539, 0.5032, 0.3473], ["Si", 0.125, 0.125, 0.3036], ["Si", 0.375, 0.375, 0.3036], ["Si", 0.125, 0.625, 0.3036], ["Si", 0.375, 0.875, 0.3036], ["Si", 0.625, 0.125, 0.3036], ["Si", 0.875, 0.375, 0.3036], ["Si", 0.625, 0.625, 0.3036], ["Si", 0.875, 0.875, 0.3036], ["Si", 0.0, 0.0, 0.2602], ["Si", 0.25, 0.25, 0.2602], ["Si", 0.0, 0.5, 0.2602], ["Si", 0.25, 0.75, 0.2602], ["Si", 0.5, 0.0, 0.2602], ["Si", 0.75, 0.25, 0.2602], ["Si", 0.5, 0.5, 0.2602], ["Si", 0.75, 0.75, 0.2602], ["Si", 0.125, 0.375, 0.2168], ["Si", 0.375, 0.125, 0.2168], ["Si", 0.125, 0.875, 0.2168], ["Si", 0.375, 0.625, 0.2168], ["Si", 0.625, 0.375, 0.2168], ["Si", 0.875, 0.125, 0.2168], ["Si", 0.625, 0.875, 0.2168], ["Si", 0.875, 0.625, 0.2168], ["Si", 0.0, 0.25, 0.1735], ["Si", 0.25, 0.0, 0.1735], ["Si", 0.0, 0.75, 0.1735], ["Si", 0.25, 0.5, 0.1735], ["Si", 0.5, 0.25, 0.1735], ["Si", 0.75, 0.0, 0.1735], ["Si", 0.5, 0.75, 0.1735], ["Si", 0.75, 0.5, 0.1735], ["Si", 0.125, 0.125, 0.1301], ["Si", 0.375, 0.375, 0.1301], ["Si", 0.125, 0.625, 0.1301], ["Si", 0.375, 0.875, 0.1301], ["Si", 0.625, 0.125, 0.1301], ["Si", 0.875, 0.375, 0.1301], ["Si", 0.625, 0.625, 0.1301], ["Si", 0.875, 0.875, 0.1301], ["Si", 0.0043, 0.0001, 0.0856], ["Si", 0.2512, 0.2454, 0.0861], ["Si", 0.0028, 0.4984, 0.0856], ["Si", 0.2542, 0.7434, 0.0873], ["Si", 0.5037, 0.9993, 0.0866], ["Si", 0.7568, 0.2459, 0.0862], ["Si", 0.5018, 0.5029, 0.0871], ["Si", 0.7526, 0.7475, 0.0857], ["Si", 0.1268, 0.3691, 0.0423], ["Si", 0.3816, 0.1236, 0.0426], ["Si", 0.132, 0.8676, 0.045], ["Si", 0.3809, 0.6266, 0.0415], ["Si", 0.635, 0.3808, 0.0468], ["Si", 0.8889, 0.1311, 0.0399], ["Si", 0.6317, 0.8788, 0.0428], ["Si", 0.88, 0.6239, 0.0415], ["Si", 0.9899, 0.2753, 0.9914], ["Si", 0.2794, 0.9688, 0.0039], ["Si", 0.9856, 0.771, 0.0001], ["Si", 0.2755, 0.472, 0.0032], ["Si", 0.4957, 0.2752, 0.0056], ["Si", 0.7805, 0.9856, 0.001], ["Si", 0.4934, 0.7707, 0.9994], ["Si", 0.7744, 0.4784, 0.9997], ["O", 0.5425, 0.4658, 0.569], ["O", 0.1769, 0.3707, 0.8752], ["O", 0.857, 0.8499, 0.9011], ["Al", 0.9776, 0.5576, 0.8429], ["Al", 0.8821, 0.4387, 0.6239], ["O", 0.4845, 0.9567, 0.8238], ["Si", 0.7672, 0.9671, 0.9047], ["O", 0.7802, 0.2721, 0.8202], ["O", 0.0038, 0.3284, 0.616], ["O", 0.7981, 0.1859, 0.6311], ["Al", 0.6723, 0.4665, 0.6937], ["Si", 0.8428, 0.6217, 0.7535], ["Al", 0.9613, 0.1625, 0.6193], ["O", 0.0946, 0.9643, 0.5494], ["O", 0.456, 0.265, 0.6255], ["O", 0.9956, 0.3453, 0.7538], ["Al", 0.7513, 0.4805, 0.8998], ["O", 0.2066, 0.2594, 0.7917], ["O", 0.1, 0.4896, 0.8078], ["O", 0.9049, 0.0935, 0.7885], ["O", 0.3188, 0.5661, 0.8789], ["O", 0.3459, 0.8989, 0.5587], ["O", 0.3622, 0.4586, 0.7976], ["O", 0.6215, 0.5514, 0.6481], ["Si", 0.3151, 0.7107, 0.8763], ["O", 0.2845, 0.4879, 0.5261], ["O", 0.7118, 0.683, 0.5631], ["O", 0.2752, 0.7629, 0.8299], ["O", 0.584, 0.8902, 0.5324], ["O", 0.8801, 0.3835, 0.4526], ["O", 0.645, 0.3552, 0.8855], ["O", 0.7306, 0.5161, 0.9524], ["O", 0.2018, 0.9114, 0.7185], ["O", 0.4517, 0.6889, 0.5454], ["O", 0.5454, 0.21, 0.7975], ["O", 0.0204, 0.7396, 0.9507], ["Al", 0.4454, 0.54, 0.5301], ["O", 0.781, 0.8402, 0.6433], ["Al", 0.0712, 0.9953, 0.7], ["O", 0.2559, 0.7797, 0.9172], ["O", 0.6269, 0.1955, 0.5592], ["O", 0.0841, 0.9193, 0.8942], ["O", 0.839, 0.5895, 0.6176], ["O", 0.1137, 0.1206, 0.7387], ["O", 0.3702, 0.8803, 0.4462], ["O", 0.6936, 0.2456, 0.4793], ["O", 0.4348, 0.2682, 0.5296], ["Al", 0.6873, 0.6181, 0.8187], ["Al", 0.2683, 0.1871, 0.7439], ["O", 0.3555, 0.678, 0.6649], ["Al", 0.7736, 0.2289, 0.5763], ["O", 0.8361, 0.7028, 0.7078], ["O", 0.3754, 0.0603, 0.7519], ["O", 0.8893, 0.9488, 0.717], ["O", 0.8505, 0.5778, 0.8093], ["Al", 0.4894, 0.5289, 0.7794], ["Al", 0.8428, 0.7451, 0.5947], ["O", 0.387, 0.3731, 0.995], ["Al", 0.192, 0.8471, 0.5583], ["O", 0.5849, 0.7698, 0.6948], ["Si", 0.8729, 0.8275, 0.685], ["O", 0.4871, 0.4847, 0.4804], ["Al", 0.2844, 0.3177, 0.5202], ["Al", 0.7198, 0.8105, 0.5266], ["O", 0.6394, 0.0345, 0.6749], ["O", 0.0171, 0.6897, 0.869], ["Al", 0.4983, 0.6162, 0.6791], ["Al", 0.4205, 0.8072, 0.813], ["O", 0.615, 0.4713, 0.8096], ["O", 0.7858, 0.1948, 0.723], ["O", 0.222, 0.494, 0.956], ["Si", 0.8627, 0.1596, 0.8339], ["Si", 0.0794, 0.4824, 0.7545], ["Al", 0.6829, 0.5415, 0.5927], ["Al", 0.613, 0.8877, 0.6558], ["O", 0.9132, 0.4467, 0.8818], ["O", 0.5571, 0.7208, 0.9562], ["O", 0.8376, 0.88, 0.5563], ["O", 0.9906, 0.5963, 0.7467], ["O", 0.808, 0.0682, 0.8691], ["Al", 0.5979, 0.7965, 0.7504], ["O", 0.0235, 0.2567, 0.941], ["O", 0.7762, 0.7841, 0.4764], ["Al", 0.5946, 0.7399, 0.9036], ["Al", 0.7928, 0.0458, 0.7471], ["O", 0.4053, 0.4665, 0.6749], ["O", 0.1916, 0.475, 0.7232], ["O", 0.1144, 0.6184, 0.6585], ["Al", 0.2364, 0.3984, 0.8216], ["Si", 0.4406, 0.3222, 0.6723], ["O", 0.931, 0.0062, 0.4819], ["O", 0.3478, 0.2517, 0.703], ["Al", 0.629, 0.3167, 0.826], ["O", 0.0722, 0.5314, 0.4799], ["O", 0.2701, 0.2963, 0.4673], ["Si", 0.1483, 0.5653, 0.5244], ["O", 0.7759, 0.4849, 0.7406], ["Al", 0.5647, 0.1858, 0.5055], ["O", 0.6234, 0.6352, 0.4395], ["Al", 0.8547, 0.3437, 0.7263], ["Si", 0.4747, 0.8291, 0.5584], ["Si", 0.0881, 0.7442, 0.636], ["O", 0.6508, 0.9699, 0.7614], ["O", 0.2098, 0.8184, 0.6179], ["O", 0.6887, 0.626, 0.8763], ["O", 0.9074, 0.1385, 0.5645], ["O", 0.568, 0.2449, 0.9609], ["Si", 0.2229, 0.9276, 0.9147], ["O", 0.1818, 0.2797, 0.5598], ["Si", 0.9987, 0.7973, 0.9032], ["Al", 0.0509, 0.2025, 0.7828], ["O", 0.5305, 0.6877, 0.7982], ["Al", 0.5132, 0.3061, 0.5772], ["O", 0.1194, 0.1234, 0.4445], ["O", 0.5932, 0.3142, 0.688], ["O", 0.8808, 0.8767, 0.9953], ["O", 0.204, 0.9982, 0.9601], ["Al", 0.0273, 0.3209, 0.8903], ["O", 0.4603, 0.7623, 0.8735], ["O", 0.2248, 0.4241, 0.6275], ["O", 0.5489, 0.1405, 0.8863], ["O", 0.1763, 0.7076, 0.5287], ["O", 0.0, 0.2186, 0.844], ["O", 0.6306, 0.9048, 0.8945], ["O", 0.7699, 0.3912, 0.5851], ["O", 0.5107, 0.8329, 0.6126], ["O", 0.3922, 0.8786, 0.9881], ["Al", 0.946, 0.9924, 0.5377], ["O", 0.075, 0.4988, 0.5638], ["O", 0.4033, 0.9341, 0.6765], ["O", 0.7332, 0.7194, 0.7739], ["O", 0.5526, 0.5477, 0.7279], ["Al", 0.4881, 0.9958, 0.8782], ["O", 0.4256, 0.8375, 0.7547], ["O", 0.4102, 0.3381, 0.905], ["Al", 0.2895, 0.4396, 0.9101], ["Al", 0.5201, 0.0617, 0.7825], ["O", 0.0028, 0.7494, 0.5953], ["O", 0.5104, 0.0685, 0.4747], ["Si", 0.1315, 0.3828, 0.5919], ["O", 0.7557, 0.0293, 0.951], ["O", 0.8773, 0.3729, 0.9909], ["Al", 0.6939, 0.1819, 0.6738], ["Si", 0.5371, 0.2685, 0.911], ["O", 0.8223, 0.3945, 0.6742], ["O", 0.0412, 0.0836, 0.6559], ["Al", 0.2469, 0.5293, 0.6701], ["Al", 0.3595, 0.8222, 0.6394], ["O", 0.3341, 0.9957, 0.8916], ["Si", 0.3455, 0.9313, 0.7237], ["O", 0.0186, 0.8369, 0.6714]]}, "structure_after_r2scan": {"lattice_angstrom": [[10.88, 0.0, 0.0], [0.0, 10.88, 0.0], [0.0, 0.0, 31.359]], "sites_fractional": [["Si", 0.003, 0.0334, 0.4381], ["Si", 0.2172, 0.226, 0.4268], ["Si", 0.9897, 0.4799, 0.4384], ["Si", 0.2795, 0.7916, 0.4193], ["Si", 0.4743, 0.9903, 0.4325], ["Si", 0.7678, 0.2883, 0.4374], ["Si", 0.5236, 0.5275, 0.4333], ["Si", 0.7307, 0.7366, 0.431], ["Si", 0.1151, 0.3753, 0.3887], ["Si", 0.3689, 0.1247, 0.3878], ["Si", 0.1059, 0.8839, 0.393], ["Si", 0.3742, 0.6228, 0.3895], ["Si", 0.6253, 0.3817, 0.391], ["Si", 0.8666, 0.1363, 0.3932], ["Si", 0.6229, 0.8826, 0.3912], ["Si", 0.8804, 0.6246, 0.394], ["Si", 0.9941, 0.2488, 0.3461], ["Si", 0.2461, 0.9965, 0.3464], ["Si", 0.999, 0.7475, 0.3479], ["Si", 0.2462, 0.4983, 0.347], ["Si", 0.5015, 0.2514, 0.3477], ["Si", 0.7502, 0.0044, 0.3481], ["Si", 0.5018, 0.7542, 0.3467], ["Si", 0.7538, 0.5028, 0.3475], ["Si", 0.125, 0.125, 0.3036], ["Si", 0.375, 0.375, 0.3036], ["Si", 0.125, 0.625, 0.3036], ["Si", 0.375, 0.875, 0.3036], ["Si", 0.625, 0.125, 0.3036], ["Si", 0.875, 0.375, 0.3036], ["Si", 0.625, 0.625, 0.3036], ["Si", 0.875, 0.875, 0.3036], ["Si", 0.0, 0.0, 0.2602], ["Si", 0.25, 0.25, 0.2602], ["Si", 0.0, 0.5, 0.2602], ["Si", 0.25, 0.75, 0.2602], ["Si", 0.5, 0.0, 0.2602], ["Si", 0.75, 0.25, 0.2602], ["Si", 0.5, 0.5, 0.2602], ["Si", 0.75, 0.75, 0.2602], ["Si", 0.125, 0.375, 0.2168], ["Si", 0.375, 0.125, 0.2168], ["Si", 0.125, 0.875, 0.2168], ["Si", 0.375, 0.625, 0.2168], ["Si", 0.625, 0.375, 0.2168], ["Si", 0.875, 0.125, 0.2168], ["Si", 0.625, 0.875, 0.2168], ["Si", 0.875, 0.625, 0.2168], ["Si", 0.0, 0.25, 0.1735], ["Si", 0.25, 0.0, 0.1735], ["Si", 0.0, 0.75, 0.1735], ["Si", 0.25, 0.5, 0.1735], ["Si", 0.5, 0.25, 0.1735], ["Si", 0.75, 0.0, 0.1735], ["Si", 0.5, 0.75, 0.1735], ["Si", 0.75, 0.5, 0.1735], ["Si", 0.125, 0.125, 0.1301], ["Si", 0.375, 0.375, 0.1301], ["Si", 0.125, 0.625, 0.1301], ["Si", 0.375, 0.875, 0.1301], ["Si", 0.625, 0.125, 0.1301], ["Si", 0.875, 0.375, 0.1301], ["Si", 0.625, 0.625, 0.1301], ["Si", 0.875, 0.875, 0.1301], ["Si", 0.0032, 0.0, 0.0859], ["Si", 0.2507, 0.2452, 0.0862], ["Si", 0.0021, 0.4977, 0.0859], ["Si", 0.2539, 0.7435, 0.0876], ["Si", 0.5025, 0.9993, 0.0866], ["Si", 0.7561, 0.2462, 0.0864], ["Si", 0.5013, 0.5023, 0.0873], ["Si", 0.7521, 0.7478, 0.086], ["Si", 0.1249, 0.368, 0.0426], ["Si", 0.3786, 0.1222, 0.0421], ["Si", 0.1298, 0.8669, 0.0454], ["Si", 0.3791, 0.625, 0.0419], ["Si", 0.6332, 0.3796, 0.0467], ["Si", 0.8857, 0.1295, 0.0399], ["Si", 0.6294, 0.8769, 0.043], ["Si", 0.8777, 0.6224, 0.0417], ["Si", 0.9859, 0.2736, 0.993], ["Si", 0.277, 0.9655, 0.0039], ["Si", 0.9833, 0.7695, 0.0011], ["Si", 0.2734, 0.4712, 0.0038], ["Si", 0.4924, 0.2747, 0.0061], ["Si", 0.7781, 0.9822, 0.0015], ["Si", 0.4911, 0.7681, 0.0002], ["Si", 0.7719, 0.4772, 1.0], ["O", 0.5402, 0.4603, 0.5689], ["O", 0.1708, 0.3591, 0.8764], ["O", 0.8526, 0.8427, 0.9017], ["Al", 0.9739, 0.549, 0.8434], ["Al", 0.878, 0.4262, 0.6238], ["O", 0.4848, 0.9472, 0.8249], ["Si", 0.7613, 0.9587, 0.9055], ["O", 0.7771, 0.2629, 0.8204], ["O", 0.0003, 0.3178, 0.6141], ["O", 0.7964, 0.1763, 0.6314], ["Al", 0.6706, 0.4577, 0.6933], ["Si", 0.8399, 0.6129, 0.7535], ["Al", 0.9599, 0.1512, 0.6191], ["O", 0.0911, 0.9581, 0.5534], ["O", 0.4536, 0.2578, 0.6247], ["O", 0.9902, 0.3376, 0.7557], ["Al", 0.7483, 0.4751, 0.9004], ["O", 0.2035, 0.257, 0.7931], ["O", 0.0973, 0.4843, 0.8086], ["O", 0.9008, 0.0836, 0.7891], ["O", 0.2974, 0.5542, 0.8757], ["O", 0.3436, 0.8978, 0.5557], ["O", 0.3603, 0.4513, 0.7969], ["O", 0.6195, 0.5431, 0.6479], ["Si", 0.3083, 0.6996, 0.8755], ["O", 0.2838, 0.4855, 0.5265], ["O", 0.7107, 0.6745, 0.5631], ["O", 0.2717, 0.7585, 0.8299], ["O", 0.5845, 0.8857, 0.5353], ["O", 0.8798, 0.3831, 0.453], ["O", 0.6429, 0.3497, 0.8857], ["O", 0.7255, 0.5139, 0.9526], ["O", 0.1895, 0.902, 0.7246], ["O", 0.4495, 0.685, 0.548], ["O", 0.5436, 0.2019, 0.7974], ["O", 0.0183, 0.7345, 0.9517], ["Al", 0.4441, 0.5379, 0.5305], ["O", 0.7813, 0.8297, 0.6432], ["Al", 0.0673, 0.9903, 0.7021], ["O", 0.2542, 0.7686, 0.9173], ["O", 0.6242, 0.1859, 0.5589], ["O", 0.0822, 0.9089, 0.8938], ["O", 0.8375, 0.5774, 0.6166], ["O", 0.1112, 0.1181, 0.7395], ["O", 0.3726, 0.8789, 0.4455], ["O", 0.6948, 0.2444, 0.4796], ["O", 0.436, 0.2655, 0.5284], ["Al", 0.6848, 0.6117, 0.8186], ["Al", 0.2658, 0.185, 0.7453], ["O", 0.3528, 0.6695, 0.6676], ["Al", 0.7705, 0.2174, 0.5764], ["O", 0.8355, 0.6953, 0.7078], ["O", 0.367, 0.0536, 0.7551], ["O", 0.8875, 0.9407, 0.7173], ["O", 0.8483, 0.5718, 0.8093], ["Al", 0.4882, 0.5204, 0.779], ["Al", 0.8436, 0.7337, 0.594], ["O", 0.3853, 0.3731, 0.9939], ["Al", 0.1926, 0.8427, 0.5587], ["O", 0.5801, 0.7629, 0.6943], ["Si", 0.874, 0.8193, 0.685], ["O", 0.485, 0.4877, 0.4803], ["Al", 0.2856, 0.3156, 0.5193], ["Al", 0.7178, 0.8038, 0.5272], ["O", 0.6374, 0.0233, 0.6743], ["O", 0.0113, 0.6804, 0.8703], ["Al", 0.496, 0.6063, 0.679], ["Al", 0.4193, 0.7982, 0.8141], ["O", 0.6135, 0.4637, 0.8096], ["O", 0.7823, 0.1851, 0.7232], ["O", 0.2188, 0.4933, 0.9565], ["Si", 0.8583, 0.1493, 0.8343], ["Si", 0.076, 0.4728, 0.7554], ["Al", 0.6809, 0.5329, 0.5924], ["Al", 0.6171, 0.8765, 0.6548], ["O", 0.909, 0.4376, 0.8819], ["O", 0.5524, 0.7159, 0.9568], ["O", 0.8386, 0.8696, 0.5564], ["O", 0.9872, 0.5857, 0.7463], ["O", 0.7998, 0.059, 0.8692], ["Al", 0.5935, 0.7898, 0.75], ["O", 0.0205, 0.2494, 0.9426], ["O", 0.7739, 0.7835, 0.4767], ["Al", 0.5901, 0.7309, 0.9043], ["Al", 0.7898, 0.0366, 0.7476], ["O", 0.4024, 0.4564, 0.6745], ["O", 0.1871, 0.4628, 0.7236], ["O", 0.1155, 0.6128, 0.6601], ["Al", 0.2356, 0.3973, 0.8237], ["Si", 0.4387, 0.3124, 0.6719], ["O", 0.9371, 0.9991, 0.4818], ["O", 0.3487, 0.2401, 0.7032], ["Al", 0.6263, 0.3089, 0.8262], ["O", 0.0712, 0.5278, 0.48], ["O", 0.2703, 0.2988, 0.4665], ["Si", 0.1468, 0.5609, 0.5243], ["O", 0.7727, 0.4762, 0.7406], ["Al", 0.5657, 0.1819, 0.5047], ["O", 0.6247, 0.6345, 0.4405], ["Al", 0.8511, 0.3342, 0.727], ["Si", 0.4707, 0.8269, 0.5596], ["Si", 0.0889, 0.7365, 0.6363], ["O", 0.6466, 0.9619, 0.7613], ["O", 0.2119, 0.8089, 0.6179], ["O", 0.6864, 0.6198, 0.8762], ["O", 0.9034, 0.1274, 0.5646], ["O", 0.5629, 0.2428, 0.9609], ["Si", 0.2205, 0.9165, 0.9148], ["O", 0.1837, 0.2751, 0.559], ["Si", 0.9943, 0.7895, 0.904], ["Al", 0.0494, 0.1963, 0.7844], ["O", 0.5284, 0.6801, 0.7974], ["Al", 0.5128, 0.2996, 0.5766], ["O", 0.121, 0.1237, 0.4458], ["O", 0.5915, 0.3047, 0.6873], ["O", 0.8787, 0.8742, 0.9941], ["O", 0.2009, 0.9891, 0.9596], ["Al", 0.0224, 0.3106, 0.8915], ["O", 0.4566, 0.7412, 0.8732], ["O", 0.2173, 0.4143, 0.6288], ["O", 0.5424, 0.1381, 0.8864], ["O", 0.1733, 0.7036, 0.5294], ["O", 0.9954, 0.2075, 0.8453], ["O", 0.624, 0.897, 0.8954], ["O", 0.7639, 0.3793, 0.5857], ["O", 0.5025, 0.8314, 0.6143], ["O", 0.3897, 0.8754, 0.9881], ["Al", 0.9455, 0.9832, 0.5375], ["O", 0.0743, 0.4924, 0.5636], ["O", 0.3853, 0.9313, 0.6796], ["O", 0.7298, 0.7113, 0.7732], ["O", 0.5507, 0.5379, 0.7274], ["Al", 0.4857, 0.9923, 0.8788], ["O", 0.421, 0.8312, 0.7559], ["O", 0.4075, 0.3385, 0.9039], ["Al", 0.2813, 0.4324, 0.9109], ["Al", 0.5158, 0.053, 0.7833], ["O", 0.0024, 0.7376, 0.5961], ["O", 0.5144, 0.0625, 0.4744], ["Si", 0.1291, 0.3752, 0.5913], ["O", 0.75, 0.024, 0.9514], ["O", 0.8745, 0.3725, 0.9894], ["Al", 0.6914, 0.171, 0.6739], ["Si", 0.533, 0.2665, 0.9113], ["O", 0.8214, 0.3851, 0.6747], ["O", 0.0382, 0.0747, 0.6567], ["Al", 0.2436, 0.5187, 0.6712], ["Al", 0.3565, 0.815, 0.6434], ["O", 0.3319, 0.9832, 0.8912], ["Si", 0.3337, 0.9248, 0.7273], ["O", 0.0187, 0.8298, 0.6713]]}, "definitions": "The barrier for holes is the channel's valence edge less the insulator's, and that for electrons is the insulator's conduction edge less the channel's. By our own rule, the glass's valence edge passes over one filled level for every 20 anions, which in oxides usually puts it 0.2 to 0.7 eV under the highest, and with nitrogen can put it further. Its conduction edge passes over up to as many empty levels that are spread over fewer than ten atoms.", "run_times": ["r²SCAN and HSE06 on the channel's crystal in our DFT code (8 atoms): 26 s on 16 vCPUs (Intel Xeon).", "melt, quench and vibrations of the glass with PET-MAD, 6 runs (122 atoms): 1,939 to 2,261 s each on 4 vCPUs (AMD EPYC, Intel Xeon).", "r²SCAN relaxation of the glass in our DFT code, 6 runs (122 atoms): 97 to 336 s each on 16 vCPUs (AMD EPYC, Intel Xeon).", "levels of the glass in our DFT code, once with HSE06 and twice with dielectric-dependent PBE0, 6 runs (122 atoms): 254 to 381 s each on 16 vCPUs (Intel Xeon).", "melt and quench of the insulator on the channel with PET-MAD, 10 runs (239 atoms): 559 to 1,452 s each on 16 vCPUs (AMD EPYC, Intel Xeon).", "r²SCAN relaxation of the stack in our DFT code, 10 runs (239 atoms): 75 to 259 s each on 16 vCPUs (AMD EPYC, Intel Xeon)."]}